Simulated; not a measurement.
{"material": "amorphous Hf₆₂La₂₅Zr₁₃ oxynitride with 31% N", "nominal_atomic_percent": {"Hf": 23.63, "La": 9.53, "N": 19.18, "O": 42.7, "Zr": 4.96}, "how_its_cells_were_made": "The learned potential PET-MAD-S 1.6 cooled 6 melts of about 100 atoms (starting temperature 4400 to 4500 K) at 96 to 99 K/ps, with its pressure corrected to DFT's, to 45% of their starting temperature, and then to 300 K in a few ps. VASP, in r²SCAN+rVV10 without spin, then relaxed each glass's atoms and volume at 0 K. Springs kept the hot anions from pairing. So fast a quench leaves more disorder than a real glass has, and the composition may really crystallise or unmix.", "cell": "Number 2 of 6. One cell's values scatter about the glass's.", "atoms_in_the_cell": {"Hf": 24, "La": 10, "N": 20, "O": 43, "Zr": 5}, "structure": {"method": "A learned potential's quench, last relaxed in r²SCAN+rVV10 by our DFT code.", "cubic_cell_side_angstrom": 11.327, "positions_angstrom": {"Hf": [[2.51, 4.29, 8.9], [5.04, 4.47, 3.43], [10.98, 5.59, 1.42], [0.99, 7.17, 6.3], [4.44, 3.39, 6.48], [5.52, 3.47, 11.18], [1.88, 6.98, 3.24], [0.01, 0.98, 1.93], [7.03, 8.79, 0.72], [8.2, 3.23, 2.54], [7.36, 4.26, 5.68], [5.07, 7.71, 2.79], [9.98, 1.84, 5.15], [9.07, 7.4, 6.64], [4.93, 7.13, 10.25], [3.14, 9.72, 1.14], [1.23, 11.08, 10.4], [3.13, 9.52, 4.91], [1.54, 3.48, 4.04], [11.25, 10.13, 4.98], [8.25, 10.83, 2.88], [8.42, 6.51, 3.09], [3.02, 1.64, 1.23], [4.2, 6.79, 6.51]], "La": [[7.97, 1.14, 11.02], [5.4, 1.05, 3.77], [8.41, 5.95, 10.35], [10.34, 4.45, 7.37], [10.67, 8.94, 1.24], [2.74, 4.97, 0.85], [7.0, 1.3, 7.31], [1.26, 1.34, 7.16], [0.83, 7.19, 9.92], [9.95, 10.26, 8.29]], "N": [[7.77, 9.08, 6.94], [4.91, 8.26, 0.77], [0.64, 4.63, 11.12], [1.1, 5.05, 2.84], [6.57, 3.23, 3.87], [0.27, 2.97, 5.57], [1.18, 10.55, 1.17], [6.77, 9.22, 2.89], [3.23, 8.73, 2.99], [1.59, 1.97, 2.72], [2.74, 8.47, 6.71], [10.32, 10.72, 3.2], [3.27, 2.54, 7.94], [5.05, 10.76, 8.43], [8.68, 2.79, 6.3], [6.93, 8.04, 10.14], [4.9, 7.83, 8.27], [4.39, 3.18, 1.73], [5.93, 1.93, 9.93], [10.52, 0.21, 6.27]], "O": [[9.16, 4.85, 1.59], [10.02, 1.81, 0.57], [3.92, 0.05, 2.1], [3.74, 6.08, 2.75], [8.46, 10.25, 0.84], [0.75, 3.27, 8.6], [8.11, 5.67, 6.87], [5.09, 7.85, 4.97], [7.89, 11.0, 9.1], [1.36, 7.26, 1.25], [9.77, 6.99, 8.54], [7.43, 1.14, 2.18], [8.06, 7.26, 1.19], [5.32, 5.18, 5.44], [1.75, 10.94, 5.16], [1.2, 1.63, 0.11], [3.11, 6.04, 10.11], [10.63, 6.24, 5.83], [2.46, 6.27, 5.22], [9.42, 3.74, 9.6], [5.14, 1.56, 5.99], [1.02, 8.37, 4.47], [9.83, 2.15, 3.14], [4.89, 10.39, 5.07], [8.62, 4.77, 4.05], [8.19, 7.68, 4.73], [3.75, 5.12, 7.54], [10.83, 8.76, 6.55], [3.43, 3.22, 10.55], [5.83, 5.37, 10.58], [1.19, 5.92, 7.93], [2.28, 11.13, 8.61], [3.5, 3.44, 4.58], [11.14, 0.81, 9.32], [10.33, 7.12, 2.74], [7.29, 3.29, 0.71], [11.28, 9.5, 10.12], [2.75, 9.0, 10.34], [10.35, 6.92, 11.29], [6.26, 3.49, 7.27], [3.33, 0.25, 10.97], [7.52, 11.18, 4.75], [6.33, 6.02, 2.88]], "Zr": [[4.15, 1.16, 9.29], [6.6, 9.33, 8.58], [11.07, 2.91, 10.4], [6.71, 9.25, 5.11], [3.47, 9.42, 8.43]]}}, "density": {"method": "The volume that VASP's r²SCAN+rVV10 gave after the learned potential's quench.", "known_error": "It was 4% from the measured density (root mean square) in 45 oxide glasses and dense films.", "g_per_cm3": 8.11}, "thermal_conductivity": {"method": "Calculated by the harmonic theory of Allen and Feldman, in r²SCAN+rVV10 without spin, by our plane-wave PAW DFT code. That relaxed the cell's atoms again at its volume, to 0.003 eV/Å, and found its force constants by perturbation theory, at 500 eV and Γ. They were interpolated to 4×4×4 wavevectors, with the long-ranged forces of the Born charges. A mode's diffusivity sums its couplings to the others by the heat flux, and we gave that sum's delta function a Gaussian's standard deviation of 1 meV, which is four spacings of the lower half of the modes. The modes have Bose–Einstein statistics, and the structure is frozen at every temperature. Anharmonicity, the long free paths of sound waves, any electrons' heat and a film's interfaces are left out.", "known_error": "It usually reads low, and it failed its check on films. For about 55 bulk oxide glasses at room temperature, it gave a median 0.8 of the measured value, and 0.65 to 1.1 for eight in ten. About a quarter of those were measured as diffusivities, which we multiplied by our own heat capacities. For 19 oxide and nitride films the median was 0.8 too, but that range was 0.5 to 1.6, and it predicted the changes between one laboratory's films no better than assuming none. In–Zn and In–Ga–Zn oxides read 0.45 to 0.75, and no oxide of Hf or Zr could be checked. Other temperatures are nearly unchecked, and the cold values can be much lower still, as Si₃N₄'s was at 100 K.", "at_300_k_w_per_m_k": 0.741, "along_x_y_and_z_at_300_k_w_per_m_k": [0.74, 0.769, 0.714], "by_temperature_w_per_m_k": {"100 K": 0.386, "150 K": 0.518, "200 K": 0.618, "250 K": 0.69, "300 K": 0.741, "400 K": 0.805, "500 K": 0.84, "600 K": 0.861}}, "dielectric_response": {"method": "Perturbation theory in r²SCAN+rVV10 by our DFT code, on a shifted 2×2×2 mesh, with the ions' part from the harmonic modes at Γ. One soft mode can dominate that part in a cell.", "known_error": "These weren't themselves checked against measurements. In 356 oxide cells both constants were a median 2% above those of a method in VASP, whose static constant erred by about 25% against measured oxides. That one was 1.6 to 1.8 times too high for five of nine films with much La or Zr, and only 0.4 to 0.6 of the four highest measured constants, those of Nb₂O₅, SrTa₂O₆, LaLuO₃ and a bismuth borate.", "electronic_dielectric_constant": 5.16, "static_dielectric_constant": 21.2, "mean_born_charges_e": {"Hf": 4.7, "La": 4.22, "N": -3.25, "O": -2.64, "Zr": 4.67}}, "run_times": ["r²SCAN+rVV10 relaxation, perturbation theory with a field and Allen–Feldman sums in our DFT code (102 atoms): 928 s on 16 vCPUs (AMD EPYC)."]}